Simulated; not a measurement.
{"film": "amorphous In–Ga–Zn oxide (In:Ga:Zn = 2:3:1)", "defect": "one added H", "method": "Plane-wave PAW DFT in VASP 6.6.1, with the potentials In_d, Ga_d_GW, Zn, O and H, at 450 eV, in a periodic amorphous cell of about 72 metal atoms, made self-consistent at the one k-point (¼, ¼, ¼). Each run begins with a rough one in PBEsol, which in a charged cell gives a BRMIX warning, as it starts from neutral atoms. Every run is a single point at a structure that r²SCAN relaxed in our DFT code, in a cell that a learned potential had quenched. A defect's structure is a minimum from a search about one site. It needn't be the lowest there, nor its charge the stable one. The cell has one defect for about 100 O, and a uniform background cancels any charge. Its O are matched to the perfect film's by the least movement, which also names any vacant site, and a distance from the defect is from the nearest of that site and its H. r²SCAN and LAK are meta-GGAs, and HSE06 is a screened hybrid. A quadrupole coupling, as NMR sees it, is C_Q = eQV_zz/h, where V_zz is the largest principal value in size of the electric field gradient at the nucleus, with the atoms at rest and no spin. η is that tensor's asymmetry, from 0 to 1, and near 1 the sign of C_Q means little. Q is 2.85783 for ²H, −25.58 for ¹⁷O, 772 for ¹¹⁵In, 107 for ⁷¹Ga and 122 for ⁶⁷Zn, in mb (Pyykkö, Mol. Phys. 116, 1328, 2018), the last good to 8%. The cores are frozen, so their polarisation is left out. The atoms described are any H, any hydroxyl's O, the nearest metal to any H on metal and, where electrons are trapped, the nearby metal or pair of metals whose spheres gain most s electrons in r²SCAN. Beside an H, those must also match the metals that hold the electrons in our DFT code. If that leaves no O or no metal, the most changed one is added, which is that within 4 Å whose 1s level the defect moves most, up or down. In, Ga and Zn count as bonded to O within 2.65, 2.35 and 2.5 Å, and to H within 2.45, 2.2 and 2.25, and H to O within 1.3.", "film's_making": "The film is modelled by 8 cubic, periodic and stoichiometric cells of 174 atoms, with no surface and no hydrogen of their own. A learned potential cooled each from a melt, at 10 K/ps from 1,900 to 700 K, at no pressure. r²SCAN relaxed the cells to zero pressure, though a cube keeps a shear stress of about 1 GPa, and aged them: it put a vacancy (neutral, and +2) or a proton at each O, or a hydride beside each metal atom, relaxed, undid that and relaxed again, and kept any form that was over 0.04 eV lower with no O–O or metal–metal bond. A wider search can still find lower ones. A sputtered or ALD film isn't made so, and its structure may differ.", "known_errors": "Against PySCF's r²SCAN with all electrons in 11 small molecules, the gradients at In, Ga and Zn were on average 10 to 12% too small with the usual potentials, and 2 to 4% with semicore ones, which free the next s and p shells. With either they were about 4% too small at O, and 3% too large at H. In four cells of amorphous InGaZnO₄, semicore potentials raised In's by 10%, Ga's by 9% and Zn's by 4%. No value here is corrected for that. In five defects' cells with the usual potentials, a cutoff of 600 eV or four k-points moved an element's in r²SCAN by under 1% on average. No larger cell was tried, and no second code has repeated a film.", "lab_check": "Against seven measured couplings of Zn, Ga and O in crystalline oxides and hydroxides, r²SCAN's median miss was 20%, which misses our bar of 15%, LAK's 20% and HSE06's 18%. r²SCAN's were 20 to 26% too small at three Ga, 43% at the one Zn, and up to 17% too large at three O. With semicore potentials, which we tried afterwards, its median miss was 18%. We found none at In or H, or in a film.", "series": "Quadrupole couplings: added H atoms in amorphous In–Ga–Zn oxide (In:Ga:Zn = 2:3:1)", "cell": {"name": "cell 2, site 132, from a search of the whole cell", "atoms_with_no_defect": "In24 Ga36 Zn12 O102", "side_Å": 12.98, "film's_density_g/cm³": 5.81}, "charge": "−1", "hydrogen_is": "a hydroxyl", "atoms_within_4_Å_of_the_defect_or_described_below,_by_their_numbers_in_this_cell,_xyz_in_Å": "H 174: 0.00 0.00 0.00; O 101: -0.96 0.35 -0.19; O 97: 1.23 -0.40 0.56; Ga 56: -1.60 -0.08 -1.85; Ga 34: 0.81 -0.54 2.29; In 3: -1.15 1.94 1.25; Ga 43: 2.74 -0.09 -0.38; O 150: 1.90 -0.03 -2.10; O 81: -0.70 -1.69 2.19; O 134: -0.29 0.81 2.93; In 4: 1.11 -1.99 -2.31; O 123: 0.65 3.05 1.11; O 162: -0.82 -1.38 -2.90; O 74: -1.14 1.47 -2.77; O 168: -2.93 0.73 1.79; O 132: -3.28 -0.73 -1.40; O 170: -1.48 3.36 -0.43; In 23: 1.69 -3.36 -0.07; Zn 64: -3.82 -0.60 0.52; In 2: -2.08 -0.48 3.31; O 158: 3.53 -1.73 -0.48", "about_this_form": ["This form is a minimum in r²SCAN, but not in HSE06. Relaxing it in HSE06 in our DFT code led to another structure, with a move of 0.5 Å and a formation energy about 0.2 eV lower. All values here, HSE06's included, are at r²SCAN's structure.", "Unlike most, this form came from a search of the whole cell, and its H lies within 3.5 Å of the site.", "Its H is bonded as at charge +1, and metals nearby trap the two further electrons. Except in Ga-rich films with no In, such forms nearly always lie over their site's form at +1 in HSE06, even with the Fermi level at the conduction edge."], "nuclei": [{"nucleus": "²H of atom 174", "is": "a hydroxyl's H", "neighbours_(and_how_many_O_each_metal_has)": "nearest O at 1.043 and 1.41 Å; its O has Ga at 1.83 Å (4 O), In at 2.15 Å (6 O)", "C_Q_MHz": {"r²SCAN": 0.115, "LAK": 0.11, "HSE06": 0.114}, "η": {"r²SCAN": 0.25, "LAK": 0.27, "HSE06": 0.25}}, {"nucleus": "¹⁷O of atom 101", "is": "a hydroxyl's O", "neighbours_(and_how_many_O_each_metal_has)": "Ga at 1.83 Å (4 O), In at 2.15 Å (6 O); H at 1.043 Å", "from_the_defect_Å": 1.04, "in_the_perfect_film": "Ga at 1.79 Å (4 O), In at 2.06 Å (6 O)", "moved_from_there_Å": 0.36, "in_the_perfect_film_in_r²SCAN": {"C_Q_MHz": -5.71, "η": 0.92}, "C_Q_MHz": {"r²SCAN": 6.5, "LAK": 6.22, "HSE06": 6.65}, "η": {"r²SCAN": 0.24, "LAK": 0.24, "HSE06": 0.25}}, {"nucleus": "¹¹⁵In of atom 4", "is": "a metal with a share of the trapped electrons", "neighbours": "O at 2.11, 2.12 and 2.12 Å; nearest metal In at 2.70 Å", "from_the_defect_Å": 3.25, "in_the_perfect_film": "O at 2.05, 2.05, 2.07 and 2.07 Å; nearest metal Ga at 3.17 Å", "moved_from_there_Å": 0.15, "s_electrons_gained_in_r²SCAN": 0.15, "in_the_perfect_film_in_r²SCAN": {"C_Q_MHz": -191, "η": 0.7}, "C_Q_MHz": {"r²SCAN": -207, "LAK": -222, "HSE06": -223}, "η": {"r²SCAN": 0.83, "LAK": 0.74, "HSE06": 0.82}}, {"nucleus": "¹¹⁵In of atom 23", "is": "a metal with a share of the trapped electrons", "neighbours": "O at 2.12, 2.19, 2.21 and 2.49 Å; nearest metal In at 2.70 Å", "from_the_defect_Å": 3.76, "in_the_perfect_film": "O at 2.13, 2.14, 2.14, 2.14 and 2.19 Å; nearest metal Ga at 3.08 Å", "moved_from_there_Å": 0.8, "s_electrons_gained_in_r²SCAN": 0.13, "in_the_perfect_film_in_r²SCAN": {"C_Q_MHz": 198, "η": 0.42}, "C_Q_MHz": {"r²SCAN": -302, "LAK": -307, "HSE06": -323}, "η": {"r²SCAN": 0.25, "LAK": 0.24, "HSE06": 0.25}}], "other_atoms_within_4_Å": {"columns": "the atom (and its neighbours), its distance from the defect in Å, C_Q in MHz in the perfect film in r²SCAN, the same here in r²SCAN, LAK and HSE06, and η here in r²SCAN", "rows": ["O 97 (Ga2, was InGa2) 1.41 5.55 -4.03 -3.69 -4.30 0.81", "Ga 56 (4 O) 2.45 22.1 19.9 19.7 20.5 0.15", "Ga 34 (4 O) 2.49 -22.8 23.8 24.0 24.6 0.40", "In 3 (6 O) 2.58 201 131 129 137 0.05", "Ga 43 (4 O) 2.77 -23.1 18.9 18.9 19.6 0.43", "O 150 (InGa2) 2.83 5.63 5.02 4.58 5.25 0.21", "O 81 (InGa2) 2.86 4.18 4.17 3.81 4.37 0.58", "O 134 (In2Ga2) 3.05 2.31 2.27 2.21 2.27 0.23", "O 123 (InGa2) 3.31 5.57 5.11 4.72 5.38 0.56", "O 162 (InGa2) 3.31 6.57 6.56 6.17 6.74 0.07", "O 74 (Ga3) 3.34 6.08 6.07 5.72 6.25 0.24", "O 168 (In2GaZn) 3.52 2.94 2.15 2.18 2.12 0.82", "O 132 (InGaZn) 3.64 5.45 5.45 5.06 5.65 0.26", "O 170 (In2Ga2, was In2Ga) 3.69 4.17 3.00 2.89 3.04 0.97", "Zn 64 (4 O) 3.90 3.0 7.9 8.1 8.1 0.91", "In 2 (5 O) 3.93 -205 -211 -209 -222 0.63", "O 158 (In2Ga) 3.96 -4.16 5.60 5.16 5.88 0.48"]}, "run_times": ["r²SCAN ground state, with core levels and field gradients, in VASP, 2 runs (174 to 175 atoms): 436 to 697 s each on 16 vCPUs (AMD EPYC, Intel Xeon).", "LAK ground state, with core levels and field gradients, in VASP (175 atoms): 824 s on 16 vCPUs (Intel Xeon).", "HSE06 ground state, with core levels and field gradients, in VASP (175 atoms): 3,677 s on 16 vCPUs (AMD EPYC)."]}